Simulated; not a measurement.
{"formula": "Sr2RuPtIn4", "space_group": "Amm2", "property": "Mössbauer parameters", "of": {"nucleus": "99Ru"}, "method": {"name": "r²SCAN", "program": "dft", "known_error": "In our tests its isomer shifts missed 11 measured ones by 0.06 mm/s on average, of a range of 1.9."}, "notes": ["The parameters are for atoms at rest. Velocities are for the γ ray of 89.4 keV. The coupling is eQVzz, for the excited level's tabulated quadrupole moment Q of +231 mb (Stone, IAEA, INDC(NDS)-0833, 2021).", "The isomer shift is against Ru metal, from the density at the nucleus by a straight line that is fitted to the measured shifts of 11 sites. Four of those are complex ions, which we calculated in salts of our own choice. We haven't compared this nucleus's calculated couplings with measured ones.", "Spin–orbit coupling is left out, which can move the gradients at and beside Pt and In. In our tests it moved some heavy elements' by next to nothing, and Bi's in Bi₂Se₃ by over half."], "structure": {"cell": {"a": 8.006, "b": 4.403, "c": 11.149}, "sites": [["Sr", "2a", 0, 0, 0], ["Sr", "2b", 0.5, 0, 0.117], ["Ru", "2a", 0, 0, 0.2762], ["Pt", "2b", 0.5, 0, 0.8381], ["In", "4c", 0.1921, 0, 0.7132], ["In", "4c", 0.3, 0, 0.4]], "relaxed_in": "r²SCAN", "starting_structure": "a calculated one from the Open Quantum Materials Database"}, "values": {"sites": {"Ru": {"isomer_shift_mm_per_s": -0.45, "quadrupole_coupling_mm_per_s": -0.35, "Vzz_1e21_V_per_m2": -4.58, "asymmetry": 0.39, "Vzz_axis": "along a"}}}, "ground_state": {"method": "r²SCAN", "program": "dft", "energy_above_hull_meV_per_atom": 98, "magnetic_order": "none"}, "notes_on_the_results": {"notes": ["By Löwdin's projections, Ru's d orbitals hold 7.66 electrons, and dxy + dx²−y² − (dxz + dyz)/2 − dz² is +0.10, with z along the axis of Vzz. These counts move charge from anions to cations, so they compare only between sites with like neighbours, and to about 0.03 electron. A positive imbalance makes Vzz more positive, but uneven p orbitals, which aren't counted, often outweigh it."]}, "run_times": {"this_property": ["r²SCAN single point with electric field gradients, 2 runs (8 atoms): 12 s (960 k-points) and 63 s (2,160 k-points) on 16 vCPUs.", "r²SCAN single point (8 atoms, 480 k-points): 53 s on 4 vCPUs (Intel Xeon).", "Together these used 24 vCPU-minutes."]}}